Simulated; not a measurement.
{"series": "Selective deposition: a molecule's loss from a layer of SiH₃(nBu) [butylsilane] on each surface, by heat", "what_changes": "the surface", "about": "These values are gathered from the members' own records, and the series may have further members that aren't given here. A pair of members is compared in the methods that have both. The methods disagree on it if two put it in opposite orders, each by more than any stated margin, and it's otherwise too close to tell if one is within that margin. Signs are counted likewise. A percentage is null where the mean size is within the margin. Agreement between methods doesn't show that they're right.", "quantities": [{"quantity": "the energy of the fastest reaction's top, from the reactants, in eV", "methods_and_checks": ["Each member is the first loss from one small, full layer, of a molecule from its better-held half (or of the nearest pairs, for a disulfide). A molecule's going back as it came is left out of the losses by heat. Which sorts were searched depends on what lies near those molecules, such as a proton of the face's, so a difference between members may be their packings' doing. A lower path, or another reaction altogether, may exist. Plane-wave PAW DFT on slabs in the DFT code. Learned potentials proposed the structures, r²SCAN+rVV10 converged them, and any other method is a single point on those. Energies have no zero-point terms. The fastest of the searched reactions is taken for each member, by transition-state theory at 250 °C and 10 Pa, so its sort can change along the series. No rate can exceed the gas's collisions with a site. A star marks what is bound to the surface, and an amorphous face is one small patch, whose sites may not be typical. A product can fall back until its by-product leaves, or until a further step uses it up, which is assumed to take a second. An H atom that splits off an arriving molecule on a metal is assumed not to return. This method's transition states missed our check against measurements: r²SCAN+rVV10 put 18 of 19, mostly of small molecules on silicon and metals, lower against the gas than experiments do, and was off by 0.38 eV on average (76% of their mean size, or 3.7 decades in a rate at 250 °C), and rev-vdW-DF2 by 0.30 eV (59%). A second check judged r²SCAN+rVV10's mean errors by pass marks that we fixed beforehand. Its measurements are mostly of small molecules, and its desorptions mostly of weakly bound ones, near 200 K. The 55 free-energy barriers to desorption from metals were 22% off, mostly too high, which passes, but is no better than guessing one value for all (rev-vdW-DF2 was 30% off, mostly too low, and misses). Without Au and Ag r²SCAN+rVV10's error is 32%, which would miss. The 31 on bare oxides and graphite were 18% off, which passes (rev-vdW-DF2 was 29% off, and misses). The 20 prefactors of desorption were 1.5 decades off, mostly too high, which only just passes, but is no better than guessing one value for all. The 16 free-energy barriers to a first reaction on metals were 26% off, mostly too low, which misses (rev-vdW-DF2 was 26% off, mostly too low, and misses). The 14 free-energy barriers to a layer's decomposition on metals were 51% off, mostly too high, which misses, and is no better than guessing one value for all (rev-vdW-DF2 was 50% off, and misses). The worst was four times too high, in a perfect layer that left its fragments no free site, and 3 more layers gave no value. The 10 chances that a precursor reacts at a collision were 4.2 decades off, too high in 8, which misses, and is no better than guessing one value for all (rev-vdW-DF2 was 4.0 decades off, too high in 8, and misses). About half of those references are our estimates from the dose that saturates a face, whereas the calculation is for its best site. The 12 chances that H₂ or CH₄ reacts at a collision with a metal were 1.6 decades off, too high in 12, which passes (rev-vdW-DF2 was 1.0 decades off, too high in 10, and passes). The 43 full layers' densities were 27% off, which misses. On metals the outcome was right for 42 of 43 molecules that react on heating, and 18 of 27 that leave whole, which misses. Another 5 of its slowest cases hadn't ended. No rate was checked for a precursor of Mo, Ru or Hf, on a native oxide, or for any precursor on a layer. These are calculated steps on ideal slabs, and no forecast of whether or where a film grows, even where the methods agree. A rule that we built on such steps called 22 of 50 published cases of selective deposition rightly (44%), where always saying “no selectivity” gets 25."], "members": [{"member": "amorphous Al₂O₃ with 7.2 OH per nm²", "note": "C₄H₁₁OSi* + H* → C₄H₁₂OSi. In r²SCAN+rVV10 its products lie 1.25 eV above that top, which can matter more to its rate. The layer is crowded, in that its weakest molecule gains 0.4 eV less than a lone one in r²SCAN+rVV10. Any one molecule's loss can relieve that, so a fast loss may only thin the layer.", "r²SCAN+rVV10": 0.48, "rev-vdW-DF2": 0.4, "optB88-vdW": 0.42, "HSE06-D3(BJ)": 0.49, "ωB97M-V": 0.56}, {"member": "bare Cu(111)", "note": "SiC₄H₁₁* → C₄H₉* + SiH* + H*. A stretch of its way has no located saddle, and a higher one may lie there. Bonds other than its own changed too, and the energies include that. Its cell is the wider one. In SiC₄H₁₁* → C₄H₉* + SiH* + H* nothing was followed to the gas. Its products lie where the path ended, which may be far above their lowest places. So the molecule may decompose nearly as fast as it crosses that top. At the top of SiC₄H₁₁* → C₄H₉* + SiH* + H* one of the face's Cu atoms is pulled 2.1 Å out of it. The top's energy includes that, so it isn't the reaction's on a flat face.", "r²SCAN+rVV10": 2.23, "rev-vdW-DF2": 2.02, "optB88-vdW": 2.04}, {"member": "bare Ru(0001)", "note": "SiC₄H₁₀* + SiC₄H₉* + H* → Si₂C₄H₁₁* + C₄H₉*. Its cell is the wider one. In SiC₄H₁₀* + SiC₄H₉* + H* → Si₂C₄H₁₁* + C₄H₉* nothing was followed to the gas. Its products lie where the path ended, which may be far above their lowest places. So the molecule may decompose nearly as fast as it crosses that top.", "r²SCAN+rVV10": 2.56, "rev-vdW-DF2": 2.33, "optB88-vdW": 2.4}, {"member": "bare W(110)", "note": "C₄H₁₁Si* → C₄H₉* + H₂Si*. A stretch of its way has no located saddle, and a higher one may lie there. Its cell is the wider one. In C₄H₁₁Si* → C₄H₉* + H₂Si* nothing was followed to the gas. Its products lie where the path ended, which may be far above their lowest places. So the molecule may decompose nearly as fast as it crosses that top.", "r²SCAN+rVV10": 2.19, "rev-vdW-DF2": 2.04, "optB88-vdW": 2.07}], "agreement": {"margin": 0.03, "all methods": {"on_each_member's_sign": {"agree": 4, "disagree": 0}, "on_each_pair's_order": {"agree": 5, "disagree": 0, "too_close_to_tell": 1}}, "rev-vdW-DF2 against r²SCAN+rVV10": {"on_each_member's_sign": {"agree": 4, "disagree": 0}, "on_each_pair's_order": {"agree": 5, "disagree": 0, "too_close_to_tell": 1}, "mean_difference": -0.167, "mean_absolute_difference_as_percent_of_the_mean_size": 9.0, "mean_absolute_difference_in_changes_between_members_as_percent_of_their_mean_size": 8.1}, "optB88-vdW against r²SCAN+rVV10": {"on_each_member's_sign": {"agree": 4, "disagree": 0}, "on_each_pair's_order": {"agree": 5, "disagree": 0, "too_close_to_tell": 1}, "mean_difference": -0.133, "mean_absolute_difference_as_percent_of_the_mean_size": 7.1, "mean_absolute_difference_in_changes_between_members_as_percent_of_their_mean_size": 6.8}}}]}